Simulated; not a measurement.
{"formula": "Tl2ZnSe4", "space_group": "I-4", "property": "relaxed structure and formation energy", "method": {"name": "r²SCAN+rVV10", "program": "dft"}, "notes": ["A learned potential took the relaxation's first steps, and DFT finished it. No distortion of lower symmetry was looked for, except any that an order of spins or orbitals brings, so the crystal may be unstable against one.", "The values with spin–orbit coupling rest on a further run, with no atom moved. All the others leave it out.", "The hull is built from a list of measured and predicted phases of these elements, in the same method. Most of those were relaxed by a learned potential and then loosely by DFT, which in a few left the potential's cell as it was.", "Without spin–orbit coupling, which lowers free atoms of Tl, Pb, Bi and Po, the cohesive energy is too high.", "A label such as Tl1 counts that element's sites, in the structure's order.", "The formation energy is relative to hcp Tl, hcp Zn and trigonal Se.", "Our list of phases has no other structure of this formula, so none was compared.", "Without spin–orbit coupling, a narrow gap in r²SCAN+rVV10 of a compound of Sb, Te, Hg or Tl can be too wide as well as too narrow.", "With spin–orbit coupling a gap in r²SCAN+rVV10 is usually too narrow, so it needn't be nearer the real one than the gap without."], "caution": "Some of these results are doubtful; see the notes after them.", "values": {"formation_energy_eV_per_atom": -0.404, "energy_above_hull_meV_per_atom": 45, "cohesive_energy_eV_per_atom": 2.86, "band_gap_eV": 0.55, "gap_is_direct": true, "least_direct_gap_eV": 0.55, "density_g_per_cm3": 6.8, "volume_Å3_per_atom": 27.57, "magnetic_order": "none", "formation_energy_with_spin_orbit_eV_per_atom": -0.4, "band_gap_with_spin_orbit_eV": 0.44, "least_direct_gap_with_spin_orbit_eV": 0.44, "dimensions_of_bonding": 3, "is_polar": false, "nearest_neighbours_Å": {"Zn–Se": 2.46, "Tl–Se": 2.67}, "neighbours": {"Tl1": "4 Se at 2.67 Å [TlSe₄ tetrahedron]", "Tl2": "4 Se at 2.68 Å [TlSe₄ tetrahedron, angles 106 to 118°]", "Zn": "4 Se at 2.46 Å [ZnSe₄ tetrahedron, angles 102 to 113°]", "Se": "1 Zn at 2.46 Å and 2 Tl at 2.67 and 2.68 Å"}, "lowest_mixture_of_other_formulas": [{"formula": "TlSe", "space_group": "I4/mcm", "share_of_atoms": 0.571, "formation_energy_eV_per_atom": -0.371, "structure_is_from": "the Materials Project"}, {"formula": "ZnSe", "space_group": "F-43m", "share_of_atoms": 0.286, "formation_energy_eV_per_atom": -0.828, "structure_is_from": "the Materials Project"}, {"formula": "Se", "share_of_atoms": 0.143}], "energy_above_that_mixture_meV_per_atom": 45}, "structure": {"cell": {"a": 5.738, "c": 11.72}, "sites": [["Tl", "2a", 0, 0, 0], ["Tl", "2c", 0, 0.5, 0.25], ["Zn", "2b", 0, 0, 0.5], ["Se", "8g", 0.2015, 0.2657, 0.6318]], "relaxed_in": "r²SCAN+rVV10", "before_relaxation": {"source": "a calculated one from the Alexandria database", "space_group": "I-4", "cell": {"a": 5.841, "c": 12.019}, "sites": [["Tl", "2a", 0, 0, 0], ["Tl", "2c", 0, 0.5, 0.25], ["Zn", "2b", 0, 0, 0.5], ["Se", "8g", 0.2036, 0.2637, 0.6304]]}}, "notes_on_the_results": {"notes": ["With a gap as narrow as this crystal's, r²SCAN+rVV10 can put the wrong valley lowest, as it does in Ge.", "Through its 4 Se, each Tl shares corners with 4 Tl (Tl–Se–Tl 100°) and 4 Zn. Through its 4 Se, Zn shares corners with 8 Tl.", "The relaxed crystal is itself among the listed phases, one built by analogy with a form of ZnIn₂Se₄.", "No moments survive from a start with parallel spins.", "The band gap is direct, at Γ.", "Spin–orbit coupling changes the gap by at most a third, and on average narrows the direct gaps by under a third of the least one, so the bands are taken not to be inverted by it."], "on_the_method": {"known_error": "On compounds with a large volume per atom in our tests, it missed measured formation enthalpies by 0.06 eV per atom and volumes by 1.7% on average. Its competing phases and elements may have used any of our builds. Put on one zero, their energies agreed within 0.13 meV per atom in nine of ten, but about one magnetic run in fifty ended in another state."}}, "run_times": {"relaxation_and_ground_state": ["The learned potential PET-MAD, first guess at the structure, which DFT may not use (7 atoms): 13 s on 4 vCPUs (AMD EPYC).", "r²SCAN+rVV10 single point, 4 runs (7 atoms): from 15 s (4×4×4 k-mesh, spin-polarised) to 24 s (200 k-points) on 4 vCPUs (Intel Xeon), summing to 70 s.", "r²SCAN+rVV10 relaxation (7 atoms, 5×5×5 k-mesh, 5 steps): 5 s on 16 vCPUs (AMD EPYC).", "r²SCAN+rVV10 single point with band energies (7 atoms, 128 k-points, bands at 97 k-points): 15 s on 16 vCPUs (Intel Xeon).", "r²SCAN+rVV10 single point with band energies (7 atoms, 128 k-points, bands at 3 k-points): 13 s on 4 vCPUs (Intel Xeon).", "r²SCAN+rVV10+SOC single point with band energies, 2 runs (7 atoms, 75 k-points): 12 s (bands at 8 k-points) and 22 s (with a search for the band edges over many further k-points) on 16 vCPUs (Intel Xeon).", "Together these used 21 vCPU-minutes."]}}